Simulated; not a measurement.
{"formula": "CaAgSn", "space_group": "P-6m2", "property": "relaxed structure and formation energy", "method": {"name": "r²SCAN", "program": "dft", "known_error": "On alloys and other crystals with few anions or none in our tests, it missed measured formation enthalpies by 0.05 eV per atom and volumes by 1.5% on average. Its competing phases and elements may have used any of our builds. Put on one zero, their energies agreed within 0.13 meV per atom in nine of ten, but about one magnetic run in fifty ended in another state."}, "notes": ["A learned potential took the relaxation's first steps, and DFT finished it. No distortion of lower symmetry was looked for, except any that an order of spins or orbitals brings, so the crystal may be unstable against one.", "The values with spin–orbit coupling rest on a further run, with no atom moved. All the others leave it out.", "The hull is built from a list of measured and predicted phases of these elements, in the same method. Most of those were relaxed by a learned potential and then loosely by DFT, which in a few left the potential's cell as it was.", "In our tests the cohesive energies of 22 transition metals missed by 0.4 eV per atom on average, and a compound carries its elements' errors in proportion.", "The states at the Fermi level are averaged over about 0.1 eV.", "The formation energy is relative to fcc Ca, fcc Ag and grey Sn.", "r²SCAN puts grey tin, the reference for Sn, about 0.1 eV per atom too far below white tin, the metal (against the real difference in Mehl et al., arXiv:2010.07168). So a metal's formation energy can be about 0.1 eV too high for each Sn atom, as our fit to measured intermetallics also finds, with a wide scatter. That changes its energy above the hull only where elemental Sn is a competing phase."], "values": {"formation_energy_eV_per_atom": -0.552, "energy_above_hull_meV_per_atom": 14, "cohesive_energy_eV_per_atom": 3.29, "band_gap_eV": 0.0, "states_at_fermi_level_per_eV_per_atom": 0.21, "unenhanced_sommerfeld_coefficient_mJ_per_K2_per_mol_of_atoms": 0.5, "density_g_per_cm3": 6.01, "volume_Å3_per_atom": 24.57, "magnetic_order": "none", "formation_energy_with_spin_orbit_eV_per_atom": -0.553, "band_gap_with_spin_orbit_eV": 0.0, "states_at_fermi_level_with_spin_orbit_per_eV_per_atom": 0.21, "dimensions_of_bonding": 3, "is_polar": false, "nearest_neighbours_Å": {"Ag–Sn": 2.79, "Ca–Ag": 3.33}, "neighbours": {"Ca": "6 Ag at 3.33 Å, 6 Sn at 3.33 Å and 2 Ca at 3.64 Å", "Ag": "3 Sn at 2.79 Å and 6 Ca at 3.33 Å", "Sn": "3 Ag at 2.79 Å and 6 Ca at 3.33 Å"}, "shortest_distances_of_other_pairs_Å": {"Ag–Ag": 3.64, "Sn–Sn": 3.64}, "lowest_mixture_of_other_formulas": [{"formula": "Ca2AgSn2", "space_group": "C2/m", "share_of_atoms": 0.833, "formation_energy_eV_per_atom": -0.63, "structure_is_from": "Alexandria"}, {"formula": "Ag", "share_of_atoms": 0.167}], "energy_above_that_mixture_meV_per_atom": -27}, "structure": {"cell": {"a": 4.833, "c": 3.645}, "sites": [["Ca", "1a", 0, 0, 0], ["Ag", "1d", "1/3", "2/3", 0.5], ["Sn", "1f", "2/3", "1/3", 0.5]], "relaxed_in": "r²SCAN", "before_relaxation": {"source": "a calculated one from the Alexandria database", "space_group": "P-6m2", "cell": {"a": 4.849, "c": 3.698}, "sites": [["Ca", "1a", 0, 0, 0], ["Ag", "1d", "1/3", "2/3", 0.5], ["Sn", "1f", "2/3", "1/3", 0.5]]}}, "notes_on_the_results": {"notes": ["The crystal lies 14 meV per atom above another structure of this formula, one built by analogy with a form of CaCuSn, in space group Imm2. That structure has a formation energy of −0.566 eV per atom and 24.7 Å³ per atom, and is listed with 18 atoms in its primitive cell. On its own mesh of k-points, that structure's gap is zero in r²SCAN.", "No lower state came from starting with parallel spins."]}, "run_times": {"relaxation_and_ground_state": ["The learned potential PET-MAD, first guess at the structure, which DFT may not use (3 atoms): 13 s on 4 vCPUs (AMD EPYC).", "r²SCAN single point, 4 runs (3 atoms): from 8 s (640 k-points, light settings) to 13 s (640 k-points, spin-polarised, light settings) on 4 vCPUs (Intel Xeon), summing to 43 s.", "r²SCAN relaxation (3 atoms, 640 k-points, 4 steps): 14 s on 4 vCPUs (Intel Xeon).", "r²SCAN relaxation (3 atoms, 3,528 k-points, 4 steps): 9 s on 16 vCPUs (Intel Xeon).", "r²SCAN single point with band energies (3 atoms, 704 k-points, bands at 248 k-points): 18 s on 4 vCPUs (Intel Xeon).", "r²SCAN single point with density of states (3 atoms, 2,304 k-points): 27 s on 4 vCPUs (Intel Xeon).", "r²SCAN+SOC single point with density of states (3 atoms, 2,304 k-points): 25 s on 16 vCPUs (Intel Xeon).", "Together these used 17 vCPU-minutes."]}}